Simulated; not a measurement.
{"formula": "AgNO3", "space_group": "R3m", "property": "infrared spectrum", "method": {"name": "r²SCAN, from the harmonic vibrations at Γ and the Born charges", "program": "dft", "known_error": "In our tests of r²SCAN on 200 measured infrared and Raman lines of 41 crystals, half of the frequencies were within 1.6% and nine in ten within 7%, soft ones worst, but no intensity was compared with a measurement."}, "notes": ["By symmetry, the optical modes are 3A1 + 4E, seen in both Raman and infrared spectra; and A2, seen in neither.", "Only a few kinds of bond are examined in naming a mode's motion, so it may also stretch others.", "The lines are at their harmonic, transverse frequencies, and a negative one is imaginary. Stability away from Γ wasn't calculated. Intensities are areas, averaged over directions and for a mole of the formula as it's written. A relative one has the largest as 100, and is null where symmetry forbids the line. Brackets give the direction of the field that is absorbed. Only the main shares of the kinetic energy are given.", "The remaining notes are on the crystal's structure and ground state.", "A real form can lie above another if it is made at high pressure or temperature. DFT can also misrank two forms, as r²SCAN puts rutile above anatase, and hcp Co above bcc.", "r²SCAN puts Cu's and Ag's filled d levels too high, so such a compound's gap is typically 0.8 to 1.5 eV too narrow, and can close."], "caution": "Some of these results are doubtful; see the notes after them.", "structure": {"cell": {"a": 5.087, "c": 8.172}, "sites": [["Ag", "3a", 0, 0, 0], ["N", "3a", 0, 0, 0.4203], ["O", "9b", 0.1423, 0.8577, 0.4179]], "relaxed_in": "r²SCAN", "starting_structure": "a calculated one from the Materials Project"}, "values": {"infrared_active_lines": 7, "strongest_line_cm-1": null, "as_calculated_for_the_unstable_structure": {"strongest_line_cm-1": 1331, "its_intensity_km_per_mol": 2428, "total_intensity_km_per_mol": 2604, "highest_polar_longitudinal_frequency_cm-1": 1430, "lines": [{"frequency_cm-1": -132, "symmetry": "A2", "relative_intensity": null, "raman_active": false, "kinetic_energy": "O 100%", "motion": "turns NO₃ groups"}, {"frequency_cm-1": 85, "symmetry": "A1 (∥ c)", "relative_intensity": 1, "raman_active": true, "kinetic_energy": "O 49%, Ag 36%", "motion": "shifts NO₃ groups"}, {"frequency_cm-1": 118, "symmetry": "E (⊥ c)", "relative_intensity": 5, "raman_active": true, "kinetic_energy": "O 53%, Ag 35%", "motion": "shifts NO₃ groups"}, {"frequency_cm-1": 180, "symmetry": "E (⊥ c)", "relative_intensity": 0, "raman_active": true, "kinetic_energy": "O 97%", "motion": "turns NO₃ groups"}, {"frequency_cm-1": 716, "symmetry": "E (⊥ c)", "relative_intensity": 0, "raman_active": true, "kinetic_energy": "O 93%", "motion": "bends NO₃ groups"}, {"frequency_cm-1": 802, "symmetry": "A1 (∥ c)", "relative_intensity": 0, "raman_active": true, "kinetic_energy": "N 77%, O 23%", "motion": "bends NO₃ groups"}, {"frequency_cm-1": 1076, "symmetry": "A1 (∥ c)", "relative_intensity": 0, "raman_active": true, "kinetic_energy": "O 100%", "motion": "stretches N–O symmetrically"}, {"frequency_cm-1": 1331, "symmetry": "E (⊥ c)", "relative_intensity": 100, "raman_active": true, "kinetic_energy": "N 72%, O 28%", "motion": "stretches N–O antisymmetrically"}]}}, "ground_state": {"method": "r²SCAN", "program": "dft", "energy_above_hull_meV_per_atom": 24, "magnetic_order": "none"}, "notes_on_the_results": {"notes": ["No line or strength counts as a value, since the structure is unstable.", "The Born charges, as means over directions and each element's atoms, are 1.40 for Ag, 2.14 for N and −1.18 for O. A line's dipole needn't follow from the mean Born charges, since their principal values run from −0.03 to 3.22 for N and from −2.24 to −0.35 for O.", "An imaginary frequency means that in r²SCAN the crystal would distort along that vibration. Moving the atoms along the vibration at 132i cm⁻¹ would lower the space group to R3.", "The remaining notes are on the crystal's structure and ground state.", "The crystal lies 24 meV per atom above another structure of this formula, one from the Materials Project in space group Pbca."]}, "run_times": {"this_property": ["r²SCAN DFPT Γ-point phonons, permittivity and Born charges with their ground state (5 atoms, 7×7×7 k-mesh, further k-points of its own for the field's response): 12 s on 16 vCPUs (AMD EPYC)."]}}